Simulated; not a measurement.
{"formula": "CrRuRh2", "space_group": "Pmm2", "property": "electric field gradients and quadrupole couplings", "method": {"name": "r²SCAN", "program": "dft", "known_error": "In our tests on 74 crystals, none a known magnet or with a U, 83 quadrupole couplings lay typically 10% from the measured ones, but small ones can be far off, and in four salts with nearly degenerate d orbitals Fe's Mössbauer splittings were mostly 1.6 to 3 times too large."}, "notes": ["The gradients are for atoms at rest. Vzz is the tensor's principal value of largest size. A coupling is the size of eQVzz/h, for the isotope's tabulated quadrupole moment Q (Stone, IAEA, INDC(NDS)-0833, 2021). A site's number counts its element's sites in the structure's order.", "The gradients are those of the magnetic state, whose order, uneven filling of the orbitals or slight distortion can give a site a gradient or an asymmetry that the structure's symmetry forbids. Where it makes a site's atoms differ, the largest is given. An NQR line leaves out the hyperfine field of that order, which would split it.", "The remaining notes are on the crystal's structure and ground state.", "r²SCAN puts the magnetic metals Cr, Fe and Co too low in energy beside many of their compounds, so one that has been made can seem unstable, most of all where that element is among its competing phases.", "r²SCAN can give a metal moments that are too large, or that the real one lacks, and can choose the wrong order."], "caution": "Some of these results are doubtful; see the notes after them.", "values": {"sites": {"Cr": {"Vzz_1e21_V_per_m2": 0.36, "asymmetry": 1.0, "isotope": "53Cr", "quadrupole_coupling_size_MHz": 1.3, "highest_NQR_line_MHz": 0.751}, "Ru": {"Vzz_1e21_V_per_m2": 1.31, "asymmetry": 0.44, "isotope": "101Ru", "quadrupole_coupling_size_MHz": 14.5, "highest_NQR_line_MHz": 4.21}, "Rh1": {"Vzz_1e21_V_per_m2": -0.32, "asymmetry": 0.98}, "Rh2": {"Vzz_1e21_V_per_m2": -1.29, "asymmetry": 0.85}}}, "structure": {"cell": {"a": 2.696, "b": 4.277, "c": 4.674}, "sites": [["Cr", "1a", 0, 0, 0], ["Ru", "1b", 0, 0.5, 0.3304], ["Rh", "1c", 0.5, 0, 0.4901], ["Rh", "1d", 0.5, 0.5, 0.837]], "relaxed_in": "r²SCAN", "starting_structure": "a calculated one from the Alexandria database"}, "ground_state": {"method": "r²SCAN", "program": "dft", "energy_above_hull_meV_per_atom": 27, "magnetic_order": "antiferromagnetic"}, "notes_on_the_results": {"notes": ["By Löwdin's projections, Cr's d orbitals hold 4.96 electrons, and dxy + dx²−y² − (dxz + dyz)/2 − dz² is +0.04, with z along the axis of Vzz. These counts move charge from anions to cations, so they compare only between sites with like neighbours, and to about 0.03 electron. A positive imbalance makes Vzz more positive, but uneven p orbitals, which aren't counted, often outweigh it.", "At Ru, Rh1 and Rh2, a coarser mesh of k-points may change the gradient by up to a quarter, or by 0.04 × 10²¹ V/m² where it is small.", "Where the asymmetry is near 1, Vzz's sign and axis say little."]}, "run_times": {"this_property": ["r²SCAN single point with electric field gradients, 2 runs (8 atoms, spin-polarised): 55 s (2,000 k-points) and 91 s (16×16×16 k-mesh) on 16 vCPUs (AMD EPYC).", "r²SCAN single point (8 atoms, 2,048 k-points, spin-polarised): 58 s on 16 vCPUs (AMD EPYC).", "Together these used 54 vCPU-minutes."]}}